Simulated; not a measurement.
{"formula": "C6H12N2O4Pd", "space_group": "P-1", "property": "effective masses", "method": {"name": "r²SCAN+rVV10 without spin–orbit coupling or phonons, as the bare bands' conductivity masses, averaged over each edge's carriers at 300 K", "program": "The DFT code and BoltzTraP2 26.3.1"}, "notes": ["A carrier's mass is the harmonic mean over directions.", "The distance to the next band is the least at one k-point, among the states within 0.1 eV of the edge.", "A density-of-states mass gives the effective density of states at 300 K, and can lie under the conductivity mass where a band isn't parabolic.", "Values are capped at 50 mₑ. A heavier mass is only rough, and the interpolation's noise can make it far too light.", "Coordinates of k are in the reciprocal axes of the conventional cell.", "The remaining notes are on the crystal's structure and ground state.", "In a crystal of molecules, the gap in r²SCAN+rVV10 was typically 35 to 45% narrower than by G₀W₀ in our tests."], "structure": {"cell": {"a": 4.354, "b": 8.854, "c": 11.336, "alpha": 107.71, "beta": 90.71, "gamma": 95.78}, "sites": [["N", "2i", 0.0521, 0.3498, 0.3468], ["N", "2i", 0.0589, 0.3588, 0.0851], ["H", "2i", 0.0827, 0.6365, 0.9865], ["H", "2i", 0.0916, 0.6481, 0.5816], ["H", "2i", 0.1322, 0.876, 0.9527], ["H", "2i", 0.1364, 0.886, 0.7365], ["H", "2i", 0.11, 0.1794, 0.6682], ["H", "2i", 0.2133, 0.1361, 0.3501], ["H", "2i", 0.2205, 0.1486, 0.9766], ["H", "2i", 0.2599, 0.4122, 0.3844], ["H", "2i", 0.2669, 0.4224, 0.0813], ["H", "2i", 0.3308, 0.0358, 0.1385], ["H", "2i", 0.4485, 0.077, 0.6432], ["H", "2i", 0.4906, 0.2377, 0.1899], ["Pd", "2i", 0.1416, 0.529, 0.7558], ["C", "2i", 0.0929, 0.181, 0.2847], ["C", "2i", 0.0985, 0.1892, 0.0625], ["C", "2i", 0.2722, 0.1585, 0.1681], ["C", "2i", 0.3633, 0.1934, 0.6731], ["C", "2i", 0.4714, 0.283, 0.8063], ["C", "2i", 0.4711, 0.2877, 0.5864], ["O", "2i", 0.3512, 0.7665, 0.4961], ["O", "2i", 0.3453, 0.7716, 0.1376], ["O", "2i", 0.3649, 0.4177, 0.8578], ["O", "2i", 0.3693, 0.4246, 0.6027]], "relaxed_in": "r²SCAN+rVV10", "starting_structure": "a measured one from the Crystallography Open Database"}, "values": {"electron_mass_mₑ": 12, "electron_masses_by_direction_mₑ": {"along c": 5.7, "at 26° from a": 20, "at 17° from [110]": "over 50"}, "electron_density_of_states_mass_mₑ": 9.8, "effective_density_of_conduction_states_at_300_K_per_cm3": 7.7e+20, "conduction_bottom_at": "near k = (−0.48, 0.08, 0.04)", "distance_to_the_next_conduction_band_eV": 0.01, "hole_mass_mₑ": 46, "hole_masses_by_direction_mₑ": {"at 4° from a": 33, "at 6° from the normal to the ac plane": 37, "at 6° from c": "over 50"}, "hole_density_of_states_mass_mₑ": 19, "effective_density_of_valence_states_at_300_K_per_cm3": 2.1e+21, "valence_top_at": "zone-boundary point k = (0.5, 0, −0.5)", "distance_to_the_next_valence_band_eV": 0.0}, "ground_state": {"method": "r²SCAN+rVV10", "program": "dft", "energy_above_hull_meV_per_atom": 128, "magnetic_order": "none"}, "notes_on_the_results": {"notes": ["Electrons, whose edge lies at a point near k = (−0.48, 0.08, 0.04): 5.67 mₑ along c, 19.6 at 26° from a and 51 at 17° from [110], with a harmonic mean of 12.2. Their density-of-states mass, with all bands and valleys, is 9.77 mₑ. At the edge's own wavevector, the next band lies 0.15 eV higher. Among the states within 0.1 eV of the edge, that vertical distance falls to about 0.01 eV.", "The valence band comes within 0.02 eV of its top at a point near k = (−0.48, 0.08, 0.04) too.", "Holes, whose edge lies at the zone-boundary point k = (0.5, 0, −0.5): 32.9 mₑ at 4° from a, 37.4 at 6° from the normal to the ac plane and 130 at 6° from c, with a harmonic mean of 46.2. Their band comes within 0.02 eV of that edge at a point near k = (−0.48, 0.08, 0.04), where the gap counts as direct. Their density-of-states mass, with all bands and valleys, is 18.9 mₑ. At the edge's own wavevector, the next band lies 0.03 eV lower. Among the states within 0.1 eV of the edge, that vertical distance falls to zero."], "on_the_method": {"known_error": "We have no test on crystals of molecules or on bands as narrow as its electrons' and holes', whose masses depend strongly on the functional, and whose real carriers often hop as small polarons."}}, "run_times": {"this_property": ["r²SCAN+rVV10 single point with band energies, 4 runs (50 atoms, 30 k-points): from 24 s (bands at 264 k-points) to 73 s (bands at 320 k-points) on 16 vCPUs, summing to 2.7 min.", "BoltzTraP2, band interpolation and Boltzmann transport (50 atoms, 8 bands, 306 irreducible k-points): 3 s on 4 vCPUs (Intel Xeon).", "Together these used 43 vCPU-minutes."]}}